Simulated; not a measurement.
{"series": "Loss of F from MMe2F as a radical, in the gas", "what_changes": "the central atom, M", "about": "These values are gathered from the members' own records, and the series may have further members that aren't given here. A pair of members is compared in the methods that have both. The methods disagree on it if two put it in opposite orders, each by more than any stated margin, and it's otherwise too close to tell if one is within that margin. Signs are counted likewise. A percentage is null where the mean size is within the margin. Agreement between methods doesn't show that they're right.", "quantities": [{"quantity": "the reaction's enthalpy at 298 K, in kJ/mol", "methods_and_checks": ["Single points, in Gaussian bases, on PBE0-D3(BJ) structures, with shared vibrational and spin–orbit terms. CCSD(T) is in a triple-zeta basis, with MP2's correction to quadruple zeta. A member may never have been made. The check that follows covers only the members that are marked as within it. On 36 measured main-group bond enthalpies (nearly all to H, halogens or alkyls, and none of them to Ga or In), ωB97M-V is off by a mean of 10 kJ/mol (3.1%), and passes the marks that were set beforehand."], "members": [{"member": "BMe2F", "ωB97M-V": 712.9, "PBE0-D3(BJ)": 689.0, "r²SCAN-D4": 690.5, "ωB97M(2)": 708.2, "CCSD(T)": 707.6}, {"member": "AlMe2F", "ωB97M-V": 675.6, "PBE0-D3(BJ)": 644.7, "r²SCAN-D4": 657.4, "ωB97M(2)": 668.8, "CCSD(T)": 672.9}, {"member": "GaMe2F", "ωB97M-V": 564.4, "PBE0-D3(BJ)": 551.0, "r²SCAN-D4": 561.3, "ωB97M(2)": 567.3, "CCSD(T)": 568.6}, {"member": "InMe2F", "ωB97M-V": 508.9, "PBE0-D3(BJ)": 493.1, "r²SCAN-D4": 503.5, "ωB97M(2)": 507.9, "CCSD(T)": 505.7}, {"member": "PMe2F", "note": "It's within the check.", "ωB97M-V": 505.7, "PBE0-D3(BJ)": 482.4, "r²SCAN-D4": 487.6, "ωB97M(2)": 500.7, "CCSD(T)": 495.5}, {"member": "AsMe2F", "note": "It's within the check.", "ωB97M-V": 453.3, "PBE0-D3(BJ)": 441.0, "r²SCAN-D4": 449.3, "ωB97M(2)": 455.2, "CCSD(T)": 446.3}, {"member": "SbMe2F", "note": "It's within the check.", "ωB97M-V": 457.5, "PBE0-D3(BJ)": 445.5, "r²SCAN-D4": 456.8, "ωB97M(2)": 458.4, "CCSD(T)": 451.7}, {"member": "BiMe2F", "ωB97M-V": 419.7, "PBE0-D3(BJ)": 410.8, "r²SCAN-D4": 423.2, "ωB97M(2)": 420.4, "CCSD(T)": 414.6}], "agreement": {"margin": 4.0, "all methods": {"on_each_member's_sign": {"agree": 8, "disagree": 0}, "on_each_pair's_order": {"agree": 26, "disagree": 0, "too_close_to_tell": 2}}, "PBE0-D3(BJ) against ωB97M-V": {"on_each_member's_sign": {"agree": 8, "disagree": 0}, "on_each_pair's_order": {"agree": 27, "disagree": 0, "too_close_to_tell": 1}, "mean_difference": -17.6, "mean_absolute_difference_as_percent_of_the_mean_size": 3.3, "mean_absolute_difference_in_changes_between_members_as_percent_of_their_mean_size": 7.1}, "r²SCAN-D4 against ωB97M-V": {"on_each_member's_sign": {"agree": 8, "disagree": 0}, "on_each_pair's_order": {"agree": 27, "disagree": 0, "too_close_to_tell": 1}, "mean_difference": -8.55, "mean_absolute_difference_as_percent_of_the_mean_size": 1.8, "mean_absolute_difference_in_changes_between_members_as_percent_of_their_mean_size": 9.0}, "ωB97M(2) against ωB97M-V": {"on_each_member's_sign": {"agree": 8, "disagree": 0}, "on_each_pair's_order": {"agree": 26, "disagree": 0, "too_close_to_tell": 2}, "mean_difference": -1.39, "mean_absolute_difference_as_percent_of_the_mean_size": 0.6, "mean_absolute_difference_in_changes_between_members_as_percent_of_their_mean_size": 3.5}, "CCSD(T) against ωB97M-V": {"on_each_member's_sign": {"agree": 8, "disagree": 0}, "on_each_pair's_order": {"agree": 27, "disagree": 0, "too_close_to_tell": 1}, "mean_difference": -4.39, "mean_absolute_difference_as_percent_of_the_mean_size": 1.0, "mean_absolute_difference_in_changes_between_members_as_percent_of_their_mean_size": 3.7}}}, {"quantity": "the length of the bond that breaks, in Å", "methods_and_checks": ["Relaxed in PBE0-D3(BJ), in the DFT code. On 33 measured gas-phase bond lengths, PBE0-D3(BJ) is off by a mean of 0.009 Å (0.5%), and passes the marks that were set beforehand."], "members": [{"member": "BMe2F", "PBE0-D3(BJ)": 1.338}, {"member": "AlMe2F", "PBE0-D3(BJ)": 1.659}, {"member": "GaMe2F", "PBE0-D3(BJ)": 1.77}, {"member": "InMe2F", "PBE0-D3(BJ)": 1.982}, {"member": "PMe2F", "PBE0-D3(BJ)": 1.62}, {"member": "AsMe2F", "PBE0-D3(BJ)": 1.765}, {"member": "SbMe2F", "PBE0-D3(BJ)": 1.931}, {"member": "BiMe2F", "PBE0-D3(BJ)": 2.032}]}]}